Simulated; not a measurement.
{"formula": "AgMn3Cr8S16", "space_group": "R3m", "property": "surface energy and work function", "of": {"face": "(0 0 0 1)", "terminations": ["half a plane of Cr, with Mn at 0.75 Å, 3 S at 1.52 Å, S at 1.65 Å, 3 Cr at 2.93 Å and S at 4.12 Å beneath it as cut", "half a plane of Cr, with Mn at 0.73 Å, 3 S at 1.51 Å, S at 1.62 Å, 3 Cr at 2.92 Å and S at 4.18 Å beneath it as cut"]}, "method": {"name": "r²SCAN on a slab", "program": "dft", "known_error": "In our r²SCAN tests on four faces of Fe and Ni, work functions were 0.25 to 1.0 eV too low, and Fe's mean surface energy matched measurement; other magnets' are untested."}, "notes": ["The slab was started in the crystal's magnetic order, and no other was tried at the face.", "The surface stress is rough: in our test on one face of a metal, it went from 0.8 to 1.9 N/m with the mesh and the thickness.", "The moments are sizes, for each element's outermost atoms, however deep those lie. Each is within a sphere whose radius is about 0.4 of its atom's shortest bond, so a change in that bond at the face changes the value by that alone.", "The cut leaves half of one plane on each side, and a face that ends in a whole plane can have very different values.", "The cut breaks 6.8 Cr–S (2.42 to 2.43 Å) and 4.5 Mn–S (2.36 to 2.38 Å) bonds per nm², for the two new faces together.", "The slab's two sides differ, so its energy and stress are their means, and any pair of numbers is in the order of the terminations.", "The slab is bare and stoichiometric. A learned potential (PET-OMat) chose its cut and starting positions, from which r²SCAN relaxed it, with its middle held. A reconstruction may have been missed, and no other thickness was tried.", "The remaining notes are on the crystal's structure and ground state.", "Without a U, r²SCAN can turn an insulating sulfide or selenide with moments into a metal, as r²SCAN did GaV₄S₈ in our tests, though most such metals had no gap in HSE06 either.", "r²SCAN can give a metal moments that are too large, or that the real one lacks, and can choose the wrong order."], "caution": "Some of these results are doubtful; see the notes after them.", "structure": {"cell": {"a": 7.162, "c": 35.079}, "sites": [["Ag", "3a", 0, 0, 0.0001], ["Mn", "3a", 0, 0, 0.1252], ["Mn", "3a", 0, 0, 0.5006], ["Mn", "3a", 0, 0, 0.6257], ["Cr", "3a", 0, 0, 0.3141], ["Cr", "3a", 0, 0, 0.8126], ["Cr", "9b", 0.1651, 0.8349, 0.3961], ["Cr", "9b", 0.1661, 0.8339, 0.8961], ["S", "3a", 0, 0, 0.1931], ["S", "3a", 0, 0, 0.4332], ["S", "3a", 0, 0, 0.6935], ["S", "3a", 0, 0, 0.9302], ["S", "9b", 0.1522, 0.8478, 0.2695], ["S", "9b", 0.1524, 0.8476, 0.7695], ["S", "9b", 0.181, 0.819, 0.5227], ["S", "9b", 0.1853, 0.8147, 0.0241]], "relaxed_in": "r²SCAN", "starting_structure": "a guess, made by putting other elements into another crystal's structure, and relaxing or resizing it with learned potentials", "slab": {"atoms": 56, "thickness_A": 11.7, "surface_cell": {"a": 7.16, "b": 12.4, "gamma": 90.0}}}, "values": {"mean_surface_energy_J_per_m2": 0.95, "work_function_eV": [5.15, 5.33], "mean_tensile_surface_stress_averaged_over_directions_N_per_m": 0.5, "outer_atoms_move_out_from_slab_middle_A": [{"Cr": -0.37}, {"Cr": -0.42}], "moment_within_spheres_of_topmost_atoms_μB": [{"Cr": 3.24, "Mn": 3.92}, {"Cr": 3.19, "Mn": 3.92}], "their_moment_within_spheres_in_the_crystal_μB": [{"Cr": 2.89, "Mn": 4.08}, {"Cr": 2.89, "Mn": 4.1}]}, "ground_state": {"method": "r²SCAN", "program": "dft", "energy_above_hull_meV_per_atom": 0, "magnetic_order": "ferromagnetic"}, "notes_on_the_results": {"notes": ["Relaxing moves Mn atoms by up to 1.7 Å, so the values are of a face that has rearranged, and may no longer end as it was cut.", "Another cut of this face gives 0.91 J/m², as the mean of its two sides.", "The remaining notes are on the crystal's structure and ground state.", "The Mn ions lie on a symmetry axis and, by a rough count from the net moment, may have their d level partly filled, and no run started from a Jahn–Teller distortion that alternates from ion to ion. So r²SCAN could have missed a gap that needs such a distortion, or an order of the orbitals or charges.", "The ground state's Fermi level lies about 0.2 eV below a gap of about 1.1 eV, with 1 hole between them for every 28 atoms."]}, "run_times": {"this_property": ["The learned potential PET-OMat, first guess at the structure, which DFT may not use (28 atoms): 8 s on 4 vCPUs (Intel Xeon).", "The learned potential PET-OMat, screening and relaxations of candidate slabs, 4 runs: from 75 s (at most 96 atoms, 1 face) to 5.5 min (at most 96 atoms, 9 faces) on 16 vCPUs (AMD EPYC), summing to 14 min.", "r²SCAN relaxation in a fixed cell, 7 runs (spin-polarised, cell with vacuum): from 78 s (28 atoms, 36 k-points, 5 steps) to 10 min (84 atoms, 18 k-points, 10 steps) on 16 vCPUs, summing to 34 min.", "r²SCAN single point, 11 runs (spin-polarised): from 24 s (28 atoms, 64 k-points, cell with vacuum) to 13 min (56 atoms, 40 k-points, cell with vacuum) on 16 vCPUs, summing to 56 min.", "r²SCAN single point (56 atoms, 240 k-points, spin-polarised): 3.9 min on 32 vCPUs (AMD EPYC).", "r²SCAN single point with band energies (56 atoms, 40 k-points, bands at 17 k-points, spin-polarised, cell with vacuum): 8.6 min on 16 vCPUs (Intel Xeon).", "Together these used 32 vCPU-hours.", "These runs were for 7 cuts of its faces together."]}}